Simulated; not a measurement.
{"formula": "Ba8Ag2In", "space_group": "C2/m", "property": "Bader charges", "method": {"name": "r²SCAN, with Bader's analysis of the density", "program": "our DFT code", "known_error": "In our tests on over 100 crystals, our DFT code's and VASP's mean charges of an element differed by 0.01 e in the median, and by about 0.3 e at most, in perchlorates, where our DFT code's match a calculation with all the electrons."}, "notes": ["Sites are numbered by element in the order of the structure's list, and are given only where an element's atoms differ by 0.05 e or more.", "A Bader charge is not an oxidation state: in a salt it's usually smaller, and in an alloy it also counts how the atoms share the space.", "Our own script averages the atoms' charges, and gives any maximum of the density on a bond between two like atoms of a non-metal or metalloid to those atoms.", "Electrons between the atoms, as in an electride, count as an atom's unless the density has a maximum there."], "structure": {"cell": {"a": 10.938, "b": 15.333, "c": 6.292, "beta": 103.74}, "sites": [["Ba", "4g", 0, 0.245, 0], ["Ba", "4i", 0.3633, 0, 0.198], ["Ba", "8j", 0.1862, 0.1307, 0.5943], ["Ag", "4h", 0, 0.3203, 0.5], ["In", "2a", 0, 0, 0]], "relaxed_in": "r²SCAN", "starting_structure": "a calculated one from the Alexandria database"}, "values": {"mean_charges_e": {"Ba": 0.75, "Ag": -1.88, "In": -2.23}, "charges_of_unlike_sites_e": {"Ba1": 0.74, "Ba2": 0.83, "Ba3": 0.71}, "mean_basin_volumes_Å3": {"Ba": 42.0, "Ag": 52.3, "In": 72.4}}, "ground_state": {"method": "r²SCAN", "program": "our DFT code", "energy_above_hull_meV_per_atom": 83, "magnetic_order": "none"}, "notes_on_the_results": {"notes": ["The remaining notes are on the crystal's structure and ground state.", "The crystal's relaxation began in space group Cm with 11 atoms in the primitive cell, and ended within 0.03 Å of the higher symmetry of space group C2/m."]}, "run_times": {"this_property": ["Our DFT code, r²SCAN single point with Bader charges (11 atoms, 200 k-points): 28 s on 16 vCPUs (Intel Xeon)."]}}